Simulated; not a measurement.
{"title": "the first reaction of Cl₂ near the Ge–Ge chain bond of (*Ge)(*GeH)₂GeCl, on Ge(110), with one H on each top Ge atom", "sort": "an etchant's first reaction at a bond", "process": "chemical etching, by neutral molecules or atoms in a vacuum, with no ions, light or solvent", "equation": "the surface + Cl₂(g) → Cl (on a further Ge56) + Cl (on the site's own Ge49 and its neighbour Ge55), with the surface's Ge37–Ge56 and Ge49–Ge55 (the named bond) parted", "notation": "A star marks an atom that is bound to the rest of the solid, a dot a dangling bond, and (g) one molecule or atom in the gas.", "surface": "Ge(110), with one H on each top Ge atom. On the reacting Ge atom, Cl took the place of H.", "molecules": ["Cl₂, chlorine"], "method": {"slab": "The slab was cut from the bulk crystal, with 5 atomic layers and an H-capped back. The lowest layer and its H are held. For this record DFT relaxed all but the 24 held atoms of the slab's 84 (Ge₆₀H₂₃Cl), in a periodic cell of 12.00 by 11.31 Å at 90° (1.36 nm²) that is 27.5 Å high. The cell's sides and the held atoms' places were set beforehand, with our DFT code, another plane-wave PAW code.", "dft": "Plane-wave PAW DFT in VASP 6.6.1, with a cutoff of 500 eV, a 2×2 mesh of k-points shifted from Γ by 0.5 and 0.5 of a step, Gaussian smearing of 0.01 eV and a dipole correction. Each gas is one molecule in a box, at the same cutoff. The PAW datasets are VASP's Cl_h, Ge_GW, Ge_d and H_GW, whose projectors are applied in real space on slabs. Of an element's two, the one with the d shell as valence is for its atoms in the bonds that the search named, those that leave, those bound to N, O or F before the step, and a gas's. Structures were converged on r²SCAN+rVV10's own forces, to 0.045 eV/Å unless a doubt says otherwise, by our optimiser, in which a learned potential only chooses the next point. A few later relaxations took BFGS steps instead. Each energy is then a single point from a fresh start, with its total moment held at a whole number. Where a closed shell on a slab had orbitals that polarise easily, or a narrow gap, a start with opposed moments was tried too, and a triplet if that won, if the gap was narrow or, in r²SCAN+rVV10, if one atom had filled and empty levels close together. A molecule with a small gap was tried at other total moments. Other methods began from r²SCAN+rVV10's moments, and on a slab kept an open shell's total. The lowest state is given, and that search can miss a lower one. The values in HSE06-D3(BJ), rev-vdW-DF2 and RPBE are such single points on r²SCAN+rVV10's structures, and not those methods' own minima or saddles. RPBE has no dispersion term, so can put a state that dispersion binds, as it does a large adsorbed molecule, far too high. Short launches in RPBE start each run, seed its spins, and print the charges of r²SCAN+rVV10's orbitals, which they then hold still. Their energies and forces, of which VASP can warn, aren't used. HSE06's exact exchange is on VASP's coarser grid (PRECFOCK = Fast), which by an estimate puts about 1% of such cases off by 0.02 to 0.05 eV, or over 10% of a small value.", "search": "Paths were searched with the potential PET-MAD (PET-MAD-S 1.6, learned from r²SCAN without spin), with D3(BJ) added. From 5 choices of reacting atoms it relaxed 143 poses with the bonds half made, tried to climb from 23 of them to saddles, and drove the bonds from 10 other starts, and found 25 paths, repeats included. The choices were of these sorts: end on; side on. 6 of the lowest paths were then tried in DFT. The record gives one that runs downhill from the gas if there is one, and otherwise the lowest, preferring those without side reactions. Each saddle has a negative curvature in DFT, and was followed down on both sides. A lower path, or another reaction altogether, may exist. Any barrier between the gas and the path's start wasn't searched for in DFT. Beside those counts, a second search from 38 new starts, with another learned potential, offered DFT two further paths. The path that is given came from it. Paths that begin after some other reaction were refused.", "zero_point_terms": "They are harmonic, from the vibrations of 9 atoms at and around the reacting bonds, with all the others held. DFT's are from central differences of 0.03 Å, which soften the turning of an X–H, so that a free H₂'s or HF's reads up to about 200i cm⁻¹. "}, "known_errors": ["Where 17 saddles from the same search were set against experiments, mostly for small molecules on silicon and metals, r²SCAN+rVV10's energy from the gas was off by 0.38 eV on average (70% of their mean size), and too low in 16. Against seven measured activation energies of eliminations from silanes, halodisilanes and germanes in the gas, r²SCAN+rVV10 with zero-point terms was off by 0.18 eV on average (8%), and missed our mark on the changes between like reactions (0.28 eV off, or about 100% of their mean size). On those molecules ωB97M-V (7%) and CCSD(T) (5%) met our marks. The highest step of one atom's removal didn't predict the measured activation energies of eight whole etches of Si and SiO₂, and missed our mark. Three of those, all by halogens or their atoms, had a stage for which no path to a stable product was found, and the other five were off by 0.8 eV on average (about 80%). These checks, and any counts of repeated searches, are from calculations in our DFT code, another code. The quickest 26 of 28 steps that were searched afresh in both codes had the same sort of outcome, though in one a search found only a part of the path. Their r²SCAN+rVV10 barriers and other energies differed by a mean 0.018 eV (under 2%), and by at most 0.05 eV but for two reaction energies (0.13 and 0.28 eV), whose searches probably found different products. The other 2 weren't compared.", "In a random 44 steps with a whole barrier, a harder search from another seed moved that by a mean 0.04 eV (3%), and lowered no highest saddle by over 0.05 eV, but in two it found only a barrier 0.3 or 0.5 eV (5 or 48%) higher. Of eight with a partial or stray path, it lowered one by 1.05 eV (75% of those barriers' mean). Of 11 with no barrier, it gave a saddle in one. ", "Energies are electronic ones, extrapolated to no smearing, with no zero-point, thermal or entropy terms and no spin–orbit coupling. They hold for this slab and coverage, and the slab's size wasn't varied for this case.", "Only this bond was searched, so the etchant may react more easily at another. "], "doubts": ["Some of these results are doubtful; see the notes after them."], "reacting_bonds": {"mechanism_searched": "A search for the cleavage of just this bond found no path from the whole etchant and surface. So this one asked only for one Cl–Cl bond's parting beside it, and the equation tells what followed.", "how_the_search_began": "end on", "bonds_to_break": ["Cl85–Cl86"], "pairs_that_the_search_drew_together": ["Ge49–Cl85"]}, "outcome": "One saddle was found on the path.", "values": [{"quantity": "barrier"}, {"quantity": "saddle's energy from the gas"}, {"quantity": "reverse barrier"}, {"quantity": "largest rise"}, {"quantity": "adsorption energy", "definition": "The energy of the adsorbed complex less that of the reactants apart. It's negative where the gas binds, before it reacts. Only places near the reacting sites were searched.", "eV": {"r²SCAN+rVV10": -0.28, "HSE06-D3(BJ)": -0.26, "rev-vdW-DF2": -0.3, "RPBE": 0.09}, "agreement": "The slab's 3 methods with dispersion agree on the sign, and span 0.04 eV, or 14% of r²SCAN+rVV10's value. RPBE, without dispersion, has the opposite sign to r²SCAN+rVV10.", "zero_point_term_to_add_eV": {"r²SCAN+rVV10": 0.02}}, {"quantity": "reaction energy", "definition": "The energy of the path's end less that of the reactants apart. It's negative where the step releases energy. The product is the minimum in which this path ends, and may not be the lowest.", "eV": {"r²SCAN+rVV10": -0.74, "HSE06-D3(BJ)": -0.66, "rev-vdW-DF2": -0.86, "RPBE": -0.14}, "agreement": "The slab's 3 methods with dispersion agree on the sign, and span 0.20 eV, or 27% of r²SCAN+rVV10's value. RPBE, without dispersion, has the same sign as r²SCAN+rVV10.", "zero_point_term_to_add_eV": {"r²SCAN+rVV10": 0.03}}], "states": {"about": "All of these are r²SCAN+rVV10's, unless a key names another method. An atom's number is its place in the cell, and a bonded neighbour is any atom within about 1.3 times the sum of the covalent radii, which at a saddle can be a mere contact. Energies count from the surface before the step, with any arriving gas far away. An imaginary wavenumber is from DFT's curvature along a direction that the optimiser's model gave, so its size is roughly a lower limit. Stiff vibrations are the harmonic ones above 1300 cm⁻¹, of the atoms around the reacting bonds alone. A slab's gap and edges are those of the whole thin slab at its k-points, surface states and underside included, so they aren't the material's own. Those points omit Γ, so they can overstate even the slab's gap, and serve only to compare states. Where a molecule has no bound empty level, its LUMO is a state of its box. The dipole is the whole cell's, and is positive where its positive end is on top. Bader's charges are left out where their basins were doubtful, and on a slab with covalent bonds between like atoms, where their signs can mislead. Hirshfeld's are on another scale, and are usually several times smaller. ", "in_order": [{"state": "the surface before the step", "is": "a minimum", "stiff_vibrations_per_cm": [2050, 2053], "bonded_neighbours_Å": {"Ge49": "Cl84 2.21, Ge57 2.43, Ge55 2.43, Ge45 2.44"}, "hirshfeld_charges_e": {"Ge49": 0.1}, "gap_eV": {"r²SCAN+rVV10": 2.13, "HSE06-D3(BJ)": 2.47}, "band_edges_from_the_vacuum_eV": {"r²SCAN+rVV10": {"highest_filled": -5.2, "lowest_empty": -3.07}, "HSE06-D3(BJ)": {"highest_filled": -5.37, "lowest_empty": -2.9}}, "dipole_e_Å": -0.18}, {"state": "the arriving gas", "is": "a molecule of Cl₂", "lengths_Å": {"Cl85–Cl86": 1.99}, "bonded_neighbours_Å": {"Cl85": "Cl86 1.99", "Cl86": "Cl85 1.99"}, "hirshfeld_charges_e": {"Cl85": 0.0, "Cl86": 0.0}, "homo_lumo_gap_eV": {"r²SCAN+rVV10": 3.5, "HSE06-D3(BJ)": 4.8}}, {"state": "the adsorbed complex", "is": "a minimum off the path, the lowest that was found with the gas whole, which may lie at another site", "energy_eV": -0.28, "lengths_Å": {"Cl85–Cl86": 2.02, "Cl85–Cl84": 2.9, "Cl85–Ge57": 3.62}, "stiff_vibrations_per_cm": [2051, 2063], "bonded_neighbours_Å": {"Ge57": "H80 1.54, Ge51 2.43, Ge49 2.44, Ge40 2.45", "Cl84": "Ge49 2.23", "Cl85": "Cl86 2.02", "Cl86": "Cl85 2.02"}, "hirshfeld_charges_e": {"Ge57": 0.05, "Cl84": -0.11, "Cl85": 0.02, "Cl86": -0.02}, "gap_eV": {"r²SCAN+rVV10": 1.44, "HSE06-D3(BJ)": 2.12}, "dipole_e_Å": -0.29}, {"state": "the path's start", "is": "a minimum", "energy_eV": -0.24, "lengths_Å": {"Cl85–Cl86": 2.03, "Ge49–Cl85": 3.77}}, {"state": "the saddle", "is": "a saddle", "lengths_Å": {"Cl85–Cl86": 2.34, "Ge49–Cl85": 2.62}, "stiff_vibrations_per_cm": [2019, 2082], "bonded_neighbours_Å": {"Ge49": "Cl84 2.19, Cl85 2.62, Ge57 2.44, Ge45 2.54", "Cl85": "Cl86 2.34, Ge55 2.52, Ge49 2.62", "Cl86": "Cl85 2.34"}, "hirshfeld_charges_e": {"Ge49": 0.15, "Cl85": 0.01, "Cl86": -0.23}, "gap_eV": {"r²SCAN+rVV10": 0.95, "HSE06-D3(BJ)": 1.29}, "dipole_e_Å": -0.82, "other_bonds_since_the_reactants": "Ge55–Cl85 formed"}, {"state": "the path's end", "is": "a minimum", "energy_eV": -0.74, "lengths_Å": {"Cl85–Cl86": 4.31, "Ge49–Cl85": 2.44}, "stiff_vibrations_per_cm": [2079, 2093], "bonded_neighbours_Å": {"Ge49": "Cl84 2.18, Cl85 2.44, Ge57 2.42, Ge45 2.50", "Cl85": "Ge55 2.28, Ge49 2.44", "Cl86": "Ge56 2.23"}, "hirshfeld_charges_e": {"Ge49": 0.2, "Cl85": 0.0, "Cl86": -0.2}, "gap_eV": {"r²SCAN+rVV10": 1.52, "HSE06-D3(BJ)": 1.9}, "dipole_e_Å": -0.43, "other_bonds_since_the_reactants": "Ge55–Cl85 and Ge56–Cl86 formed, and Ge37–Ge56 and Ge49–Ge55 parted"}]}, "structures": {"about": "Positions in Å of the reacting groups and the atoms that hold them, with the vacuum along +z. The minima and saddles are r²SCAN+rVV10's. The slab is periodic in its plane, so two bonded atoms may be printed a cell apart.", "the path's start": "Ge45 6.01 -0.02 13.23; Ge49 6.01 1.49 15.16; Ge55 3.96 2.81 15.17; Ge56 3.99 -2.86 15.23; Ge57 8.04 2.84 15.22; Cl84 5.99 0.22 16.95; Cl85 5.39 3.83 18.05; Cl86 6.80 4.08 19.50", "the saddle": "Ge45 5.94 0.05 13.27; Ge49 6.09 1.56 15.31; Ge55 3.73 3.01 15.28; Ge56 4.00 -2.86 15.24; Ge57 8.14 2.88 15.21; Cl84 6.19 0.03 16.87; Cl85 5.42 3.33 17.12; Cl86 6.31 4.53 18.91", "the path's end": "Ge45 5.81 -0.14 13.21; Ge49 6.40 1.23 15.22; Ge55 3.39 3.23 15.21; Ge56 4.00 -3.61 16.26; Ge57 8.18 2.87 15.18; Cl84 6.64 -0.11 16.92; Cl85 5.06 2.69 16.65; Cl86 3.97 6.56 18.18"}, "notes_on_the_results": {"doubts": ["By the path's end, Ge37–Ge56 and Ge49–Ge55 parted too. The search didn't ask for that, and the energies include it."]}, "run_times": ["r²SCAN+rVV10 relaxation in VASP, with the learned potential PET-MAD choosing the steps (84 atoms): 675 s on 16 vCPUs (AMD EPYC).", "r²SCAN+rVV10 single point in VASP, after a rough start in RPBE, 13 runs (84 to 86 atoms): 251 to 1,543 s each on 32 vCPUs (AMD EPYC, Intel Xeon).", "search for the step's paths with the learned potential PET-MAD and D3(BJ), 2 runs (86 atoms): 1,269 to 5,286 s each on 16 vCPUs (AMD EPYC, Intel Xeon).", "starts for a second search with the learned potential PET-MAD and D3(BJ), 2 runs (86 atoms): 121 to 165 s each on 8 vCPUs (AMD EPYC, Intel Xeon).", "searches for saddles and their ends with a learned potential, and not DFT, 2 runs (86 atoms): 113 to 231 s each on one shared H100.", "search for the lowest product with the learned potential PET-MAD and D3(BJ) (86 atoms): 187 s on 16 vCPUs (Intel Xeon).", "r²SCAN+rVV10 relaxation in VASP, with the learned potential PET-MAD choosing the steps, 8 runs (84 to 86 atoms): 408 to 1,482 s each on 32 vCPUs (AMD EPYC, Intel Xeon).", "r²SCAN+rVV10 relaxation of a molecule in VASP, with the learned potential PET-MAD choosing the steps (2 atoms): 92 s on 8 vCPUs (AMD EPYC).", "r²SCAN+rVV10 single point of a molecule in VASP, after a rough start in RPBE (2 atoms): 130 s on 8 vCPUs (AMD EPYC).", "rev-vdW-DF2 single point of a molecule in VASP, after a rough start in RPBE (2 atoms): 137 s on 8 vCPUs (AMD EPYC).", "RPBE single point of a molecule in VASP, after a rough start in RPBE (2 atoms): 50 s on 8 vCPUs (AMD EPYC).", "HSE06-D3(BJ) single point of a molecule in VASP, after a rough start in RPBE (2 atoms): 31 s on 8 vCPUs (AMD EPYC).", "rev-vdW-DF2 single point in VASP, after a rough start in RPBE, 7 runs (84 to 86 atoms): 220 to 849 s each on 16 vCPUs (AMD EPYC, Intel Xeon).", "RPBE single point in VASP, after a rough start in RPBE, 7 runs (84 to 86 atoms): 160 to 613 s each on 16 vCPUs (AMD EPYC, Intel Xeon).", "HSE06-D3(BJ) single point in VASP, after a rough start in RPBE, 7 runs (84 to 86 atoms): 781 to 6,668 s each on 32 vCPUs (AMD EPYC, Intel Xeon).", "r²SCAN+rVV10 force constants by finite differences in VASP, 6 runs (84 to 86 atoms): 4,324 to 11,235 s each on 32 vCPUs (AMD EPYC, Intel Xeon).", "r²SCAN+rVV10 force constants by finite differences in VASP (2 atoms): 271 s on 8 vCPUs (AMD EPYC).", "single points on a second search's paths with the learned potential PET-MAD and D3(BJ) (86 atoms): 24 s on 4 vCPUs (Intel Xeon).", "r²SCAN+rVV10 search for saddles and their ends in VASP, with the learned potential PET-MAD choosing the steps (86 atoms): 44,165 s on 32 vCPUs (AMD EPYC).", "search for open lines to the bond with the learned potential PET-MAD and D3(BJ) (86 atoms): 322 s on 16 vCPUs (Intel Xeon).", "search for an intact product with the learned potential PET-MAD and D3(BJ) (86 atoms): 238 s on 16 vCPUs (Intel Xeon).", "r²SCAN+rVV10 relaxation in VASP, by BFGS steps (86 atoms): 928 s on 32 vCPUs (AMD EPYC)."]}